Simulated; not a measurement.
{"material": "amorphous Hf₅₄Si₄₆ oxide", "family": "amorphous high-κ oxides", "design": {"base": "Hf", "second": "Si", "second_percent": 46, "third": null, "third_percent": 0, "fourth": null, "fourth_percent": 0, "nitrogen": 0}, "nominal_atomic_percent": {"Hf": 18.0, "O": 66.67, "Si": 15.33}, "method": "One cell of this glass, which learned potentials quenched from the melt and DFT then relaxed. One cell's values scatter about the glass's. Springs kept the hot anions from pairing. So fast a quench leaves more disorder than a real glass has, and the composition may really crystallise or unmix. VASP then calculated the cells in r²SCAN+rVV10 at one k-point, without spin. A cell counts as relaxed if no force is over 0.15 eV/Å. A learned potential proposes how the ions follow a strain or a field, and directions in which it slides are pinned. That can leave one cell's modulus a fifth too high. The moduli are Voigt's averages, an upper bound. Neighbours are counted within 1.32 times the cation's usual distance to its three nearest anions, and their means are over the cations. The mean bond length averages each kind of bond's median. The formation energy is from the elements' crystals and molecules, whose runs had their own cutoff and k-meshes, with no correction. The electrons' responses are plain r²SCAN's. The spectrum is of independent electrons on a finer mesh, with the empty bands raised by HSE06's shift. Tauc's line is fitted where α is 30,000 to 200,000 per cm, and no gap is given where it ends well below the cells' lowest transitions. The index is at 633 nm, from ε∞ in a finite field, with that spectrum's dispersion.", "check_against_measurements": {"summary": "Against measurements on dense films and bulk glasses of oxides and oxynitrides, this method's mean error, and its root-mean-square error in a change, were: density 1% low and 5% (45 cases); Young's modulus 18% low and 21% (29 cases); index 1% high and 3% (34 cases); dielectric constant κ 3% low and 37% (76 cases); Tauc gap 13% low and 23% (31 cases, and 1 with no value). Over amorphous materials of all sorts, they were 1% high and 2% for 50 bond lengths, and 1% high and 13% for 53 coordination numbers. No formation energy or thermal conductivity was compared.", "properties": {"density": {"bar": "met", "least_change_taken_as_resolved": "12%"}, "Young's modulus": {"bar": "missed, with an error in a change of 21% (23% among films), against a bar of 11% and 64% for predicting no change", "least_change_taken_as_resolved": "26%"}, "refractive index": {"bar": "missed, with an error in a change of 4.1% among films, against a bar of 3.5% and 19% for predicting no change", "least_change_taken_as_resolved": "7%"}, "dielectric constant κ": {"bar": "missed, with an error in a change of 37% (45% among films), against a bar of 15% and 90% for predicting no change", "least_change_taken_as_resolved": "57%"}, "Tauc gap": {"bar": "missed, with an error in a change of 23%, against a bar of 9% and 39% for predicting no change", "least_change_taken_as_resolved": "26%"}, "mean bond length": {"bar": "missed, with an error in a change of 2.7% among films, against a bar of 2% and 22% for predicting no change", "least_change_taken_as_resolved": "4%"}, "mean coordination number": {"bar": "missed, with an error in a change of 13% (15% among films), against a bar of 10% and 69% for predicting no change", "least_change_taken_as_resolved": "17%"}}}, "atoms_in_the_cell": {"Hf": 18, "O": 66, "Si": 15}, "density_g_per_cm3": 6.172, "youngs_modulus_gpa": 89.538, "mean_coordination": 5.061, "mean_bond_length_angstrom": 1.933, "formation_energy_ev_per_atom": -3.353, "static_dielectric_constant": 9.949, "refractive_index": 1.825, "tauc_gap_ev": 5.984, "bulk_modulus_gpa": 62.282, "shear_modulus_gpa": 35.52, "electronic_dielectric_constant": 3.259, "hse06_gap_between_levels_at_gamma_ev": 5.766, "failures": [], "structure_from_the_learned_potential": {"cubic_cell_side_angstrom": 10.837, "positions_angstrom": {"Hf": [[6.172, 3.208, 1.393], [6.115, 6.154, 0.803], [0.42, 2.41, 1.839], [8.353, 0.06, 1.061], [2.105, 10.716, 0.87], [7.126, 5.241, 3.795], [8.947, 0.692, 7.236], [6.315, 9.116, 10.06], [1.214, 1.751, 8.858], [9.639, 9.529, 4.708], [6.485, 9.398, 5.712], [0.917, 2.033, 5.267], [0.222, 4.595, 8.206], [9.035, 3.626, 10.633], [3.509, 10.372, 4.131], [8.55, 1.835, 4.148], [3.042, 3.893, 0.14], [9.38, 7.255, 9.678]], "O": [[5.47, 9.28, 3.834], [2.069, 0.48, 5.059], [9.657, 9.45, 1.076], [6.819, 9.385, 1.484], [5.859, 5.998, 7.94], [2.125, 3.837, 1.997], [1.628, 8.827, 7.566], [4.847, 7.469, 10.657], [7.552, 4.738, 0.745], [1.657, 1.938, 0.161], [10.667, 8.553, 3.364], [2.994, 8.464, 4.446], [4.173, 6.634, 6.039], [10.346, 6.96, 1.255], [8.845, 0.222, 3.093], [6.744, 7.423, 5.888], [6.928, 0.792, 5.057], [6.454, 1.083, 1.667], [7.217, 1.151, 8.14], [10.598, 0.532, 8.173], [4.386, 2.174, 0.874], [7.579, 3.743, 8.245], [3.103, 5.839, 3.795], [10.051, 0.615, 5.385], [7.472, 7.369, 10.594], [10.416, 8.341, 6.048], [4.56, 1.339, 3.917], [2.725, 5.887, 0.238], [2.546, 8.385, 9.995], [9.78, 5.322, 9.762], [8.293, 9.828, 6.448], [8.896, 5.742, 3.18], [7.833, 8.85, 4.041], [5.166, 2.391, 6.319], [7.874, 10.241, 10.062], [9.583, 4.796, 6.89], [3.82, 4.307, 7.249], [10.244, 4.284, 1.352], [5.007, 4.539, 0.12], [7.481, 3.239, 3.153], [10.284, 2.929, 9.251], [10.427, 2.608, 3.718], [8.313, 7.15, 8.054], [0.759, 2.898, 7.049], [7.232, 2.505, 10.441], [7.216, 4.617, 5.657], [10.731, 8.693, 9.589], [5.02, 10.605, 10.563], [0.314, 6.633, 8.07], [8.648, 2.503, 6.173], [4.771, 10.59, 5.884], [3.836, 10.633, 1.956], [1.624, 6.687, 5.856], [5.145, 2.72, 8.868], [6.482, 7.07, 2.653], [1.994, 3.527, 4.523], [1.179, 0.686, 2.392], [1.717, 10.648, 9.655], [6.167, 8.685, 8.023], [9.535, 1.831, 0.879], [1.376, 8.984, 1.34], [2.978, 1.748, 7.84], [3.408, 6.454, 8.596], [0.637, 5.533, 3.257], [5.612, 4.797, 2.531], [1.91, 3.871, 9.329]], "Si": [[1.374, 9.125, 9.134], [2.97, 6.96, 4.984], [4.174, 2.756, 7.553], [4.986, 0.64, 1.086], [2.017, 4.697, 3.432], [6.659, 8.674, 2.915], [5.368, 1.205, 5.278], [6.82, 7.233, 7.493], [10.217, 5.649, 2.273], [10.744, 8.51, 1.778], [4.317, 5.825, 7.432], [0.751, 7.629, 6.852], [8.232, 3.99, 6.745], [3.347, 7.008, 10.112], [6.736, 2.472, 8.877]]}}, "structure_relaxed_by_dft": {"cubic_cell_side_angstrom": 10.806, "positions_angstrom": {"Hf": [[6.157, 3.204, 1.431], [6.107, 6.137, 0.81], [0.418, 2.394, 1.828], [8.329, 0.071, 1.051], [2.117, 10.674, 0.848], [7.086, 5.27, 3.829], [8.908, 0.679, 7.227], [6.3, 9.084, 10.007], [1.212, 1.748, 8.827], [9.609, 9.508, 4.69], [6.46, 9.362, 5.708], [0.906, 2.023, 5.273], [0.239, 4.591, 8.2], [8.993, 3.611, 10.584], [3.491, 10.342, 4.113], [8.528, 1.841, 4.142], [3.044, 3.865, 0.146], [9.369, 7.241, 9.659]], "O": [[5.432, 9.246, 3.827], [2.055, 0.48, 5.047], [9.626, 9.421, 1.063], [6.786, 9.361, 1.464], [5.854, 5.955, 7.897], [2.119, 3.816, 1.999], [1.639, 8.806, 7.522], [4.839, 7.452, 10.631], [7.534, 4.72, 0.752], [1.658, 1.939, 0.159], [10.633, 8.518, 3.353], [2.951, 8.446, 4.422], [4.173, 6.658, 6.016], [10.301, 6.932, 1.242], [8.828, 0.226, 3.08], [6.761, 7.358, 5.822], [6.922, 0.773, 5.056], [6.44, 1.072, 1.681], [7.161, 1.158, 8.109], [10.574, 0.522, 8.143], [4.367, 2.161, 0.885], [7.584, 3.732, 8.267], [3.101, 5.824, 3.778], [10.011, 0.619, 5.378], [7.455, 7.36, 10.554], [10.377, 8.305, 6.028], [4.559, 1.343, 3.898], [2.715, 5.863, 0.242], [2.539, 8.374, 9.965], [9.757, 5.308, 9.745], [8.27, 9.785, 6.433], [8.858, 5.725, 3.181], [7.804, 8.853, 4.023], [5.166, 2.392, 6.303], [7.861, 10.212, 10.007], [9.566, 4.796, 6.881], [3.786, 4.313, 7.181], [10.205, 4.26, 1.346], [5.002, 4.525, 0.147], [7.46, 3.245, 3.165], [10.269, 2.915, 9.227], [10.406, 2.596, 3.704], [8.307, 7.102, 8.028], [0.752, 2.905, 7.04], [7.183, 2.483, 10.431], [7.178, 4.594, 5.679], [10.698, 8.703, 9.552], [5.003, 10.576, 10.524], [0.318, 6.631, 8.076], [8.629, 2.495, 6.172], [4.75, 10.563, 5.872], [3.831, 10.584, 1.957], [1.62, 6.641, 5.851], [5.101, 2.758, 8.847], [6.474, 7.058, 2.65], [1.992, 3.513, 4.529], [1.169, 0.657, 2.372], [1.733, 10.633, 9.609], [6.16, 8.633, 7.955], [9.502, 1.824, 0.864], [1.38, 8.946, 1.326], [2.96, 1.743, 7.781], [3.408, 6.444, 8.571], [0.633, 5.516, 3.252], [5.592, 4.803, 2.552], [1.93, 3.858, 9.291]], "Si": [[1.377, 9.114, 9.088], [2.953, 6.943, 4.965], [4.147, 2.769, 7.512], [4.976, 0.631, 1.089], [2.013, 4.677, 3.43], [6.628, 8.662, 2.903], [5.36, 1.203, 5.264], [6.828, 7.175, 7.434], [10.177, 5.622, 2.27], [10.713, 8.48, 1.766], [4.305, 5.819, 7.396], [0.747, 7.603, 6.832], [8.216, 3.982, 6.748], [3.337, 6.992, 10.092], [6.688, 2.473, 8.868]]}}, "run_times": ["melt and quench on the learned potential PET-MAD-S 1.6 (with VASP's single points, to correct its pressure), 4 runs (99 atoms): 6,362 to 6,954 s each on 4 vCPUs (AMD EPYC).", "r²SCAN+rVV10 relaxation in VASP, 6 runs (99 to 102 atoms): 349 to 802 s each on 16 vCPUs (AMD EPYC, Intel Xeon).", "r²SCAN response to a field in VASP, 4 runs (99 to 102 atoms): 686 to 1,959 s each on 16 vCPUs (AMD EPYC, Intel Xeon).", "r²SCAN+rVV10 force constants in VASP, 4 runs (99 to 102 atoms): 441 to 911 s each on 16 vCPUs (AMD EPYC, Intel Xeon).", "r²SCAN+rVV10 elastic constants in VASP, 6 runs (99 to 102 atoms): 809 to 1,372 s each on 16 vCPUs (AMD EPYC, Intel Xeon).", "HSE06 levels in VASP, 4 runs (99 to 102 atoms): 198 to 257 s each on 16 vCPUs (AMD EPYC, Intel Xeon).", "r²SCAN optical spectrum in VASP, 4 runs (99 to 102 atoms): 440 to 832 s each on 16 vCPUs (AMD EPYC, Intel Xeon).", "melt and quench on the learned potential PET-MAD-S 1.6, 2 runs (102 atoms): 4,410 to 4,995 s each on 4 vCPUs (AMD EPYC, Intel Xeon)."]}